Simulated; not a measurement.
{"title": "Hydrogen abstraction by a radical, on α-cristobalite SiO₂(101) with 4.9 single silanols per nm²: first SiMe₂(NMe₂)₂ binds at O–H and loses NMe₂ as HNMe₂; and in this step the radical NH₂ takes a hydrogen from the grafted group's NMe₂", "sort": "hydrogen abstraction by a radical", "process": "Steps of this sort occur in a plasma's half-cycle of atomic layer deposition. These molecules and this surface are one of many combinations that were calculated for comparison, and need not be a working process.", "equation": "O–SiMe₂(NMe₂)* + NH₂ → O–SiMe₂(NMeCH₂)* + NH₃", "notation": "A star marks what is bound to the surface. The atoms before a grafted atom count the surface's hydrogens that its ligands have taken, and it may be bonded to more. Me is methyl and NMe₂ is dimethylamido.", "surface": "α-cristobalite SiO₂(101) with 4.9 single silanols per nm², carrying the product of O–H* + SiMe₂(NMe₂)₂ → O–SiMe₂(NMe₂)* + HNMe₂. Its Si atom is bonded to one O of the face's own", "molecules": ["SiMe₂(NMe₂)₂, bis(dimethylamino)dimethylsilane", "NH₂, amino radical"], "series": [{"series": "on α-cristobalite SiO₂(101) with 4.9 single silanols per nm²: first a precursor of Si binds at O–H and loses NMe₂ as HNMe₂; and in this step the radical NH₂ takes a hydrogen from the grafted group's NMe₂", "what_changes": "the rest of the precursor", "here": "SiMe₂(NMe₂)₂"}, {"series": "on α-cristobalite SiO₂(101) with 4.9 single silanols per nm²: first SiMe₂(NMe₂)₂ binds at O–H and loses NMe₂ as HNMe₂; and in this step the radical NH₂ takes a hydrogen from the grafted group's L", "what_changes": "which ligand L reacts", "here": "NMe₂"}, {"series": "on α-cristobalite SiO₂(101) with 4.9 single silanols per nm²: first SiMe₂(NMe₂)₂ binds at O–H and loses NMe₂ as HNMe₂; and in this step the radical R takes a hydrogen from the grafted group's NMe₂", "what_changes": "the radical R", "here": "NH₂"}], "method": {"slab": "The slab was cut from the bulk crystal, with two sheets of tetrahedra. Its lowest layers are held at the bulk's places, and their cut bonds are capped with H. Its top was annealed with the learned potential PET-MAD-S 1.6, and r²SCAN+rVV10 then chose among several forms. The cell has r²SCAN+rVV10's own lattice constants. For this record DFT relaxed all but the 40 held atoms of the slab's 129 (Si₃₃C₄H₂₇NO₆₄), in a periodic cell of 12.86 by 12.86 Å at 99° (1.63 nm²) that is 27.5 Å high.", "dft": "Plane-wave PAW DFT in our DFT code, with a cutoff of 540 eV (around which the plane waves fade out), the Γ point alone, Gaussian smearing of 0.01 eV and a dipole correction. Each gas is one molecule in a box, at the same cutoff. Structures were converged on r²SCAN+rVV10's own forces, to 0.03 eV/Å unless a doubt says otherwise, by our optimiser, in which a learned potential only chooses the next point. Each energy is then a single point with a search for lower electronic states, magnetic ones included. The values in HSE06-D3(BJ), rev-vdW-DF2, RPBE and ωB97M-V are such single points on r²SCAN+rVV10's structures, and not those methods' own minima or saddles. RPBE has no dispersion term, so can put a state that dispersion binds, as it does a large adsorbed molecule, far too high.", "search": "The radical was set down by rule at the 2 most open sites, and the path was sought in DFT from there, with no wider search. Each saddle has a negative curvature in DFT, and was followed down on both sides. Another path, or another reaction altogether, may exist.", "clusters": "A value “on a cluster” is the slab's in ωB97M-V, plus the named method's less ωB97M-V's on CH7N2, which is cut from each structure around the reacting atoms, with H on its 2 cut bonds. A gas is its own cluster. Those runs are our DFT code's, all-electron and scalar-relativistic, with the functionals in x2c-TZVPPall with added diffuse functions, and with no counterpoise correction. CCSD(T) is on restricted Hartree–Fock orbitals, with a frozen core and frozen natural orbitals, in x2c-TZVPPall, and MP2 adds the step to x2c-QZVPPall with diffuse functions, without extrapolating. Whatever the cluster leaves out, such as most of a molecule's binding by dispersion, stays the hybrid's. As a test of the cut, the change from r²SCAN+rVV10 to ωB97M-V in the reaction energy differs by 0.04 eV between cluster and slab, or 6% of that value.", "zero_point_terms": "They are harmonic, from the vibrations of 8 atoms at and around the reacting bonds, with all the others held. Each is for r²SCAN+rVV10's own states, and needn't suit a method whose value is between others.", "warnings": "The optimiser's points go through the program's interface for dynamics, which can warn of a trajectory's energy whenever the search jumps to an unrelated structure. A real change of electronic state at a given structure shows against its single point, and is then listed as a doubt."}, "known_errors": ["This sort of step hasn't been checked against measurements. Where 17 of our saddles' energies from the gas were set against experiments, mostly for small molecules on silicon and metals, r²SCAN+rVV10 was off by 0.38 eV on average (70% of their mean size), and too low in 16. On the same structures the error was 0.30 eV (55%) in rev-vdW-DF2, 0.28 eV (51%) in RPBE.", "On our structures, mostly of non-metals, VASP's single points repeated 133 of r²SCAN+rVV10's barriers to 0.008 eV on average (1% of their mean size), and 159 reaction energies to 0.012 eV (1%). A finer k-mesh moved such values by under 0.01 eV on average (under 1%), and by 0.17 eV at most.", "Energies are electronic ones, extrapolated to no smearing, with no zero-point, thermal or entropy terms and no spin–orbit coupling. They hold for this slab and coverage, and the slab's size wasn't varied for this case."], "doubts": ["Some of these results are doubtful; see the notes after them."], "reacting_bonds": {"site_and_mechanism": "from a CH₃ bonded to one N", "bonds_to_form": ["N130–H125"], "bonds_to_break": ["C121–H125"]}, "outcome": "One saddle was found on the path. The path's largest rise is from the path's end to the products apart.", "values": [{"quantity": "barrier", "definition": "The energy of the saddle less that of the path's start.", "eV": {"r²SCAN+rVV10": 0.09, "CCSD(T) on a cluster": 0.35, "HSE06-D3(BJ)": 0.14, "rev-vdW-DF2": -0.03, "RPBE": 0.04, "ωB97M-V": 0.3}, "agreement": "The slab's 4 methods with dispersion lie on both sides of zero, and span 0.33 eV.", "zero_point_term_to_add_eV": {"r²SCAN+rVV10": -0.07}}, {"quantity": "saddle's energy from the gas", "definition": "The energy of the saddle less that of the reactants apart. It's negative where the saddle lies below the gas's level.", "eV": {"r²SCAN+rVV10": -0.03, "CCSD(T) on a cluster": 0.29, "HSE06-D3(BJ)": 0.04, "rev-vdW-DF2": -0.19, "RPBE": 0.0, "ωB97M-V": 0.23}, "agreement": "The slab's 4 methods with dispersion disagree on the sign, and span 0.42 eV.", "zero_point_term_to_add_eV": {"r²SCAN+rVV10": -0.02}}, {"quantity": "reverse barrier", "definition": "The energy of the saddle less that of the path's end.", "eV": {"r²SCAN+rVV10": 0.73, "CCSD(T) on a cluster": 1.0, "HSE06-D3(BJ)": 0.84, "rev-vdW-DF2": 0.66, "RPBE": 0.75, "ωB97M-V": 1.01}, "agreement": "The slab's 4 methods with dispersion span 0.35 eV, or 48% of r²SCAN+rVV10's value.", "zero_point_term_to_add_eV": {"r²SCAN+rVV10": -0.1}}, {"quantity": "largest rise", "definition": "Each method's own largest rise from one state to a later one, between the reactants and the products, among the states that it calculated. In r²SCAN+rVV10 it's from the path's end to the products apart.", "eV": {"r²SCAN+rVV10": 0.16, "CCSD(T) on a cluster": 0.35, "HSE06-D3(BJ)": 0.17, "rev-vdW-DF2": 0.17, "RPBE": 0.06, "ωB97M-V": 0.3}, "agreement": "The slab's 4 methods with dispersion span 0.14 eV, or 87% of r²SCAN+rVV10's value.", "zero_point_term_to_add_eV": {"r²SCAN+rVV10": -0.05}}, {"quantity": "adsorption energy", "definition": "The energy of the path's start less that of the reactants apart. It's negative where the gas binds, before it reacts. That state is only where the aimed path led, and no other place was searched.", "eV": {"CCSD(T) on a cluster": -0.06, "HSE06-D3(BJ)": -0.1, "rev-vdW-DF2": -0.16, "RPBE": -0.04, "ωB97M-V": -0.08}, "zero_point_term_to_add_eV": {"r²SCAN+rVV10": 0.05}}, {"quantity": "reaction energy", "definition": "The energy of the products apart less that of the reactants apart. It's negative where the step releases energy. The surface after was relaxed from this path's end, and may not be in its lowest form.", "eV": {"r²SCAN+rVV10": -0.6, "CCSD(T) on a cluster": -0.56, "HSE06-D3(BJ)": -0.62, "rev-vdW-DF2": -0.68, "RPBE": -0.69, "ωB97M-V": -0.63}, "agreement": "The slab's 4 methods with dispersion agree on the sign, and span 0.08 eV, or 13% of r²SCAN+rVV10's value. RPBE, without dispersion, has the same sign as r²SCAN+rVV10.", "zero_point_term_to_add_eV": {"r²SCAN+rVV10": 0.03}}, {"quantity": "reaction energy before anything leaves", "definition": "The energy of the path's end less that of the reactants apart.", "eV": {"r²SCAN+rVV10": -0.76, "CCSD(T) on a cluster": -0.71, "HSE06-D3(BJ)": -0.79, "rev-vdW-DF2": -0.85, "RPBE": -0.75, "ωB97M-V": -0.78}, "agreement": "The slab's 4 methods with dispersion agree on the sign, and span 0.09 eV, or 12% of r²SCAN+rVV10's value. RPBE, without dispersion, has the same sign as r²SCAN+rVV10.", "zero_point_term_to_add_eV": {"r²SCAN+rVV10": 0.08}}, {"quantity": "desorption energy of what leaves", "definition": "The energy of the products apart less that of the path's end. It includes the surface's relaxation afterwards, and no barrier to it was searched for.", "eV": {"r²SCAN+rVV10": 0.16, "CCSD(T) on a cluster": 0.15, "HSE06-D3(BJ)": 0.17, "rev-vdW-DF2": 0.17, "RPBE": 0.06, "ωB97M-V": 0.15}, "agreement": "The slab's 4 methods with dispersion agree on the sign, and span 0.02 eV, or 13% of r²SCAN+rVV10's value. RPBE, without dispersion, has the same sign as r²SCAN+rVV10.", "zero_point_term_to_add_eV": {"r²SCAN+rVV10": -0.05}}], "rate_constants": {"about": "log₁₀ of rates in s⁻¹ over one saddle at one site, by harmonic transition-state theory. Each takes its method's energies, and r²SCAN+rVV10's quantum vibrations of the atoms that the zero-point terms cover, with those under 50 cm⁻¹ raised to that. The spread is that of the methods with dispersion. It isn't the whole error, since tunnelling, other paths, anharmonic motion and the other atoms' entropy are left out. None is given where a barrier is too low for the theory, or from a molecule that the method binds by under 3kT. They haven't been checked against measurements, and aren't rates of growth or etching.", "tables": [{"of": "From the gas over the saddle. It's for a free site and an ideal gas at 1 Torr, and holds while adsorbed molecules mostly desorb again. None is given where they would mostly fill the site.", "rates": [{"celsius": 100, "log10_per_second": {"r²SCAN+rVV10": 3.9, "CCSD(T) on a cluster": -0.4, "HSE06-D3(BJ)": 3.0, "rev-vdW-DF2": null, "RPBE": 3.5, "ωB97M-V": 0.5}}, {"celsius": 200, "log10_per_second": {"r²SCAN+rVV10": 3.8, "CCSD(T) on a cluster": 0.4, "HSE06-D3(BJ)": 3.0, "rev-vdW-DF2": null, "RPBE": 3.5, "ωB97M-V": 1.1}}, {"celsius": 300, "log10_per_second": {"r²SCAN+rVV10": 3.7, "CCSD(T) on a cluster": 0.9, "HSE06-D3(BJ)": 3.1, "rev-vdW-DF2": null, "RPBE": 3.5, "ωB97M-V": 1.5}}, {"celsius": 400, "log10_per_second": {"r²SCAN+rVV10": 3.7, "CCSD(T) on a cluster": 1.3, "HSE06-D3(BJ)": 3.2, "rev-vdW-DF2": 4.9, "RPBE": 3.5, "ωB97M-V": 1.8}, "spread_in_decades": 3.6}]}, {"of": "Backwards from the path's end over the saddle. The molecule can desorb instead, so this doesn't rank gases by how readily they react.", "rates": [{"celsius": 100, "log10_per_second": {"r²SCAN+rVV10": 3.4, "CCSD(T) on a cluster": null, "HSE06-D3(BJ)": 2.0, "rev-vdW-DF2": 4.4, "RPBE": null, "ωB97M-V": -0.4}}]}]}, "notes": ["A separate search over sites and conformers found no product of this equation alone that lies more than 0.05 eV below this path's."], "states": {"about": "All of these are r²SCAN+rVV10's, unless a key names another method. An atom's number is its place in the cell, and a bonded neighbour is any atom within about 1.3 times the sum of the covalent radii, which at a saddle can be a mere contact. Energies count from the surface before the step, with any arriving gas far away. An imaginary wavenumber is from DFT's curvature along a direction that the optimiser's model gave, so its size is a lower limit. Stiff vibrations are the harmonic ones above 1300 cm⁻¹, of the atoms around the reacting bonds alone. Atoms' moments are Hirshfeld's. A slab's gap and edges are those of the whole thin slab at its k-points, surface states and underside included, so they aren't the material's own. Where a molecule has no bound empty level, its LUMO is a state of its box. The dipole is the whole cell's, and is positive where its positive end is on top.", "in_order": [{"state": "the surface before the step", "is": "a minimum", "lengths_Å": {"C121–H125": 1.1}, "stiff_vibrations_per_cm": [1451, 1491, 1508, 2974, 3049, 3108], "bonded_neighbours_Å": {"C121": "H124 1.09, H126 1.09, H125 1.10, N122 1.47", "H125": "C121 1.10"}, "bader_charges_e": {"C121": 0.36, "H125": -0.01}, "gap_eV": {"r²SCAN+rVV10": 5.12, "HSE06-D3(BJ)": 5.95}, "band_edges_from_the_vacuum_eV": {"r²SCAN+rVV10": {"highest_filled": -6.12, "lowest_empty": -1.0}, "HSE06-D3(BJ)": {"highest_filled": -6.81, "lowest_empty": -0.86}}, "dipole_e_Å": 0.48}, {"state": "the arriving gas", "is": "a molecule of NH₂", "stiff_vibrations_per_cm": [1533, 3361, 3453], "bonded_neighbours_Å": {"N130": "H131 1.03, H132 1.03"}, "bader_charges_e": {"N130": -0.67}, "moments_muB": {"molecule": 1.0, "N130": 0.9}, "homo_lumo_gap_eV": {"r²SCAN+rVV10": 3.94, "HSE06-D3(BJ)": 5.17}}, {"state": "the path's start", "is": "a minimum", "lengths_Å": {"N130–H125": 2.17, "C121–H125": 1.1}, "bonded_neighbours_Å": {"C121": "H124 1.09, H126 1.09, H125 1.10, N122 1.46", "H125": "C121 1.10", "N130": "H132 1.03, H131 1.03"}, "bader_charges_e": {"C121": 0.35, "H125": 0.02, "N130": -0.71, "sum over the atoms from the gas": -0.03}, "moments_muB": {"cell": 1.0, "N130": 0.84}, "gap_eV": {"r²SCAN+rVV10": 2.14, "HSE06-D3(BJ)": 3.11}, "dipole_e_Å": 0.63}, {"state": "the saddle", "is": "a saddle", "energy_eV": -0.03, "lengths_Å": {"N130–H125": 1.44, "C121–H125": 1.23}, "angles_deg": {"C121–H125–N130": 179}, "imaginary_wavenumber_per_cm": 733, "stiff_vibrations_per_cm": [1370, 1454, 1471, 1542, 3040, 3121, 3375, 3465], "bonded_neighbours_Å": {"C121": "H124 1.09, H126 1.09, H125 1.23, N122 1.43", "H125": "C121 1.23", "N130": "H132 1.02, H131 1.02"}, "bader_charges_e": {"C121": 0.29, "H125": 0.2, "N130": -0.87}, "moments_muB": {"cell": 1.0, "N130": 0.54, "C121": 0.21}, "gap_eV": {"r²SCAN+rVV10": 1.89, "HSE06-D3(BJ)": 2.85}, "dipole_e_Å": 0.29}, {"state": "the path's end", "is": "a minimum", "energy_eV": -0.76, "lengths_Å": {"N130–H125": 1.02, "C121–H125": 2.36}, "stiff_vibrations_per_cm": [1478, 1662, 1674, 3132, 3248, 3388, 3531, 3583], "bonded_neighbours_Å": {"C121": "H124 1.08, H126 1.08, N122 1.39", "H125": "N130 1.02", "N130": "H131 1.01, H132 1.01, H125 1.02"}, "bader_charges_e": {"C121": 0.32, "H125": 0.36, "N130": -1.08}, "moments_muB": {"cell": 1.0, "C121": 0.57, "N122": 0.18}, "gap_eV": {"r²SCAN+rVV10": 2.26, "HSE06-D3(BJ)": 3.0}, "dipole_e_Å": 0.34}, {"state": "the surface after the step", "is": "a minimum", "stiff_vibrations_per_cm": [1478, 3148, 3265], "bonded_neighbours_Å": {"C121": "H124 1.08, H126 1.08, N122 1.40"}, "bader_charges_e": {"C121": 0.32}, "moments_muB": {"cell": 1.0, "C121": 0.62, "N122": 0.17}, "gap_eV": {"r²SCAN+rVV10": 2.43, "HSE06-D3(BJ)": 3.13}, "band_edges_from_the_vacuum_eV": {"r²SCAN+rVV10": {"highest_filled": -4.05, "lowest_empty": -1.62}, "HSE06-D3(BJ)": {"highest_filled": -4.58, "lowest_empty": -1.45}}, "dipole_e_Å": 0.25}, {"state": "the leaving gas", "is": "a molecule of NH₃", "lengths_Å": {"N130–H125": 1.01}, "stiff_vibrations_per_cm": [1669, 1670, 3473, 3592, 3594], "bonded_neighbours_Å": {"H125": "N130 1.01", "N130": "H131 1.01, H125 1.01, H132 1.01"}, "bader_charges_e": {"H125": 0.35, "N130": -1.05}, "homo_lumo_gap_eV": {"r²SCAN+rVV10": 6.23, "HSE06-D3(BJ)": 6.76}}]}, "structures": {"about": "Positions in Å of the reacting groups and the atoms that hold them, with the vacuum along +z. The slab is periodic in its plane, so two bonded atoms may be printed a cell apart. The minima and saddles are r²SCAN+rVV10's.", "the path's start": "C121 1.83 11.57 16.83; N122 2.76 11.06 15.82; H124 1.76 12.66 16.77; H125 2.16 11.29 17.85; H126 0.84 11.15 16.66; N130 3.10 10.63 19.68; H131 2.51 11.24 20.26; H132 2.60 9.73 19.72", "the saddle": "C121 1.88 11.62 16.83; N122 2.81 11.07 15.89; H124 1.75 12.69 16.70; H125 2.32 11.48 17.96; H126 0.92 11.10 16.80; N130 2.86 11.34 19.29; H131 2.41 12.17 19.70; H132 2.26 10.57 19.61", "the path's end": "C121 1.91 11.67 16.79; N122 2.87 11.08 15.97; H124 1.87 12.75 16.84; H125 2.91 11.48 18.92; H126 1.01 11.10 17.00; N130 3.60 11.40 19.67; H131 3.42 12.17 20.31; H132 3.38 10.55 20.18"}, "notes_on_the_results": {"doubts": ["The radical takes a hydrogen bond from a surface OH neither at the path's start nor at its top saddle. "]}, "run_times": ["search for the lowest product with the learned potential PET-MAD and D3(BJ), 2 runs (132 to 139 atoms): 323 to 748 s each on 16 vCPUs (Intel Xeon).", "first guesses at the step's saddles with the learned potential PET-MAD and D3(BJ) (139 atoms): 473 s on 16 vCPUs (AMD EPYC).", "relaxations with a learned potential, and not DFT (129 atoms): 60 s on one shared H100.", "checks of the proposed structures with the learned potential PET-MAD and D3(BJ) (139 atoms): 62 s on 8 vCPUs (AMD EPYC).", "r²SCAN+rVV10 relaxation in our DFT code, with the learned potential PET-MAD choosing the steps, 11 runs (112 to 129 atoms): 32 to 452 s each on 16 vCPUs (AMD EPYC).", "r²SCAN+rVV10 single point in our DFT code, with a search for lower electronic states, 14 runs (112 to 132 atoms): 43 to 175 s each on 16 vCPUs (AMD EPYC, Intel Xeon).", "r²SCAN+rVV10 relaxation of a molecule in our DFT code, with the learned potential PET-MAD choosing the steps, 3 runs (3 to 27 atoms): 20 to 38 s each on 8 vCPUs (AMD EPYC).", "r²SCAN+rVV10 single point of a molecule in our DFT code, with a search for lower electronic states, 3 runs (3 to 27 atoms): 20 to 40 s each on 8 vCPUs (AMD EPYC).", "r²SCAN+rVV10 search for saddles and their ends in our DFT code, with the learned potential PET-MAD choosing the steps (132 atoms): 1,360 s on 16 vCPUs (AMD EPYC).", "rev-vdW-DF2 single point of a molecule in our DFT code, with a search for lower electronic states, 2 runs (3 to 4 atoms): 17 s each on 8 vCPUs (AMD EPYC, Intel Xeon).", "RPBE single point of a molecule in our DFT code, with a search for lower electronic states, 2 runs (3 to 4 atoms): 11 to 17 s each on 8 vCPUs (AMD EPYC, Intel Xeon).", "HSE06-D3(BJ) single point of a molecule in our DFT code, with a search for lower electronic states, 2 runs (3 to 4 atoms): 17 to 19 s each on 8 vCPUs (AMD EPYC, Intel Xeon).", "ωB97M-V single point of a molecule in our DFT code, with a search for lower electronic states, 2 runs (3 to 4 atoms): 35 to 57 s each on 8 vCPUs (AMD EPYC, Intel Xeon).", "rev-vdW-DF2 single point in our DFT code, with a search for lower electronic states (129 atoms): 66 s on 16 vCPUs (AMD EPYC).", "RPBE single point in our DFT code, with a search for lower electronic states (129 atoms): 40 s on 16 vCPUs (AMD EPYC).", "HSE06-D3(BJ) single point in our DFT code, with a search for lower electronic states (129 atoms): 14 s on one H200.", "ωB97M-V single point in our DFT code, with a search for lower electronic states (129 atoms): 25 s on one H200.", "rev-vdW-DF2 single points on 4 structures in our DFT code, with a search for lower electronic states (132 atoms): 391 s on 16 vCPUs (AMD EPYC).", "RPBE single points on 4 structures in our DFT code, with a search for lower electronic states (132 atoms): 292 s on 16 vCPUs (AMD EPYC).", "HSE06-D3(BJ) single points on 4 structures in our DFT code, with a search for lower electronic states (132 atoms): 47 s on one H200.", "ωB97M-V single points on 4 structures in our DFT code, with a search for lower electronic states (132 atoms): 118 s on one H200.", "r²SCAN+rVV10 force constants by finite differences in our DFT code, 5 runs (128 to 132 atoms): 386 to 1,132 s each on 16 vCPUs (AMD EPYC).", "r²SCAN+rVV10 force constants by finite differences in our DFT code, 2 runs (3 to 4 atoms): 57 to 85 s each on 8 vCPUs (AMD EPYC).", "single points of a molecule or a capped cluster in HSE06-D3(BJ), ωB97M-V, r²SCAN+rVV10, in a triple-zeta basis, in our DFT code, 7 runs (3 to 10 atoms): 5 to 18 s each on 8 vCPUs (AMD EPYC, Intel Xeon).", "CCSD(T) of a molecule or a capped cluster in a triple-zeta basis, with MP2 in a quadruple-zeta one, in our DFT code, 7 runs (3 to 10 atoms): 7 to 43 s each on 8 vCPUs (AMD EPYC, Intel Xeon)."]}